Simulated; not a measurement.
{"formula": "CeGaBr", "space_group": "P-3m1", "property": "effective masses", "method": {"name": "r²SCAN+rVV10 without spin–orbit coupling or phonons, as the bare bands' conductivity masses, averaged over each edge's carriers at 300 K", "program": "The DFT code and BoltzTraP2 26.3.1", "known_error": "We have no test on magnets or on f bands, whose masses depend strongly on the functional."}, "notes": ["A carrier's mass is the harmonic mean over directions.", "The distance to the next band is the least at one k-point, among the states within 0.1 eV of the edge.", "The masses are averaged over magnetic domains.", "The moments are held in their order, which a real crystal may have lost at 300 K. Another order, even of nearly the same energy, can halve or double a heavy mass.", "The remaining notes are on the crystal's structure and ground state.", "r²SCAN leaves the 4f electron of trivalent Ce at the Fermi level, which can make an insulator a metal. A partly filled 4f shell has several states in r²SCAN, and a calculation can end in one that is up to 0.1 eV per atom above the lowest.", "Beside the open 4f shell of trivalent Ce, Eu or Yb, the gap in r²SCAN+rVV10 usually opens at the 4f levels, and was 4 to 8 times too narrow in our tests on five oxides.", "r²SCAN+rVV10 can choose the wrong magnetic order, or give one to a crystal that really has none."], "caution": "Some of these results are doubtful; see the notes after them.", "values": {"electron_mass_mₑ": 0.72, "electron_masses_by_direction_mₑ": {"in the ab plane": 0.5, "along c": 8.0}, "electron_density_of_states_mass_mₑ": 1.0, "effective_density_of_conduction_states_at_300_K_per_cm3": 2.6e+19, "distance_to_the_next_conduction_band_of_its_spin_eV": 0.06, "hole_mass_mₑ": 3.0, "hole_masses_by_direction_mₑ": {"in the ab plane": 2.6, "along c": 4.3}, "hole_density_of_states_mass_mₑ": 3.3, "effective_density_of_valence_states_at_300_K_per_cm3": 1.5e+20, "distance_to_the_next_valence_band_of_its_spin_eV": 0.11}, "structure": {"cell": {"a": 4.241, "c": 10.931}, "sites": [["Ce", "2c", 0, 0, 0.195], ["Ga", "2d", "1/3", "2/3", 0.0287], ["Br", "2d", "1/3", "2/3", 0.6386]], "relaxed_in": "r²SCAN+rVV10", "starting_structure": "a calculated one from the Open Quantum Materials Database"}, "ground_state": {"method": "r²SCAN+rVV10", "program": "dft", "energy_above_hull_meV_per_atom": 0, "magnetic_order": "antiferromagnetic", "kind_of_order_is_decided_in_this_method": false}, "notes_on_the_results": {"notes": ["The conduction band may be cerium's 4f, which r²SCAN misplaces.", "The magnetic cell is twice as large as the crystal's primitive cell. That folds the bands, so the next band can be the same one, brought from another wavevector.", "The remaining notes are on the crystal's structure and ground state.", "The magnetic order is undecided, since the states that were compared may fill their orbitals differently."]}, "run_times": {"this_property": ["r²SCAN+rVV10 single point with band energies, 3 runs (12 atoms, 120 k-points, bands at 49 k-points, spin-polarised): 2.0 to 3.9 min each on 16 vCPUs (Intel Xeon), summing to 9.4 min.", "r²SCAN+rVV10 single point with band energies, 5 runs (12 atoms, 120 k-points, spin-polarised): from 2.0 min (bands at 260 k-points) to 3.4 min (bands at 320 k-points) on 32 vCPUs (Intel Xeon), summing to 13 min.", "BoltzTraP2, band interpolation and Boltzmann transport (12 atoms, 14 bands, 794 irreducible k-points): 28 s on 4 vCPUs (AMD EPYC).", "Together these used 9.6 vCPU-hours."]}}